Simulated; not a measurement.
{"formula": "ScNi2Zn10", "space_group": "Cmcm", "property": "orbital make-up of the electronic states", "method": {"name": "r²SCAN, with Löwdin's projections of the states", "program": "our DFT code", "known_error": "In our tests on 61 crystals, our DFT code and VASP agreed within 0.05 eV on a centre and 1 point on a share nine times in ten, but another choice of orbitals often changes a share by 10 to 60% of itself, and typically moves a centre by 0.1 eV, or by 0.3 for an early metal's d and 0.7 for a metal's p."}, "notes": ["Our DFT code projects the states on free atoms' orbitals, made orthogonal by Löwdin's method, and our own script averages over energy, so counts and shares are approximate.", "A shell's centre is the mean energy of the middle 80% of its filled states, over all its element's atoms, and its marks are the means around their 10% and 90% points. Its count includes its share of the bonds, so a formally empty shell has one too.", "In our tests against measurement (in arXiv:1505.05245 and arXiv:2007.11150), r²SCAN put the d states of Zn and Cd 1.6 to 3.2 eV too high.", "Energies are from the Fermi level, and states are counted down to −12 eV, or −17 for Sc 3d and Zn 3d. A shell may have gaps between its marks, so its centre is a mean and needn't be a level. Weight in a distant band can pull a mark far out, and the centre too.", "Densities of states are of both spins, and are converged to about 5%, except beside narrow peaks and in dips. Those at the Fermi level are averaged over about 0.1 eV, so beside a steep edge they take in its tail.", "The d shell of Sc is wide enough to take in part of the neighbours' states, so its weight in the filled states and at the Fermi level can be too high."], "caution": "Some of these results are doubtful; see the notes after them.", "structure": {"cell": {"a": 8.542, "b": 10.019, "c": 8.489}, "sites": [["Sc", "4c", 0, 0.1314, 0.25], ["Ni", "8d", 0.25, 0.25, 0], ["Zn", "8e", 0.227, 0, 0], ["Zn", "8f", 0, 0.1464, 0.5972], ["Zn", "8f", 0, 0.3734, 0.0436], ["Zn", "8g", 0.1552, 0.6299, 0.25], ["Zn", "8g", 0.2284, 0.3694, 0.25]], "relaxed_in": "r²SCAN", "starting_structure": "a calculated one from the Alexandria database"}, "values": {"filled_shells": {"Sc 3d": {"electrons_per_atom": 2.3, "centre_eV": -1.75, "lower_mark_eV": -5.9, "upper_mark_eV": -0.2}, "Ni 3d": {"electrons_per_atom": 9.1, "centre_eV": -1.88, "lower_mark_eV": -3.2, "upper_mark_eV": -0.9}, "Zn 3d": {"electrons_per_atom": 10.0, "centre_eV": -7.65, "lower_mark_eV": -8.3, "upper_mark_eV": -7.1}}, "states_at_the_fermi_level_per_eV_per_atom": 0.4, "mean_states_per_eV_per_atom_in_ranges_from_the_fermi_level": {"−1.5 to 0 eV": 0.54, "−0.3 to 0 eV": 0.39, "0 to 0.3 eV": 0.41, "0 to 1.5 eV": 0.31}, "shares_at_the_fermi_level_percent": {"Sc 3d": 25, "Ni 3d": 20, "Zn 3d": 2, "the rest": 53}, "states_at_the_fermi_level_per_eV_per_atom_of_its_element": {"Sc 3d": 1.3, "Ni 3d": 0.53, "Zn 3d": 0.01}}, "ground_state": {"method": "r²SCAN", "program": "our DFT code", "energy_above_hull_meV_per_atom": 0, "magnetic_order": "none"}, "notes_on_the_results": {"notes": ["Within 1.5 eV of the Fermi level the density of states, per eV and atom and averaged over about 0.1 eV, is highest (0.81) at the lower end of that range. Within 1.5 eV of the Fermi level it is lowest (0.21) at +0.90 eV.", "The rest of the states lies in shells that aren't named, such as most elements' outer s, or in no orbital, as between the atoms. At the Fermi level it is so large that the named shells are a poor description. Most metals' empty p shells aren't projected on, so their neighbours' counts and shares take in part of that weight."]}, "run_times": {"this_property": ["Our DFT code, r²SCAN single point with density of states (26 atoms, 180 k-points, 800-point k-mesh for the density of states): 1.9 min on 16 vCPUs (Intel Xeon)."]}}